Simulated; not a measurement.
{"series": "Loss of a proton from Sc(III) with 1 × sulfate, at a net charge of q", "what_changes": "the net charge q, by protons", "about": "These values are gathered from the members' own records, and the series may have further members that aren't given here. A pair of members is compared in the methods that have both. The methods disagree on it if two put it in opposite orders, each by more than any stated margin, and it's otherwise too close to tell if one is within that margin. Signs are counted likewise. A percentage is null where the mean size is within the margin. Agreement between methods doesn't show that they're right.", "quantities": [{"quantity": "pKa, with 12 outer waters", "methods_and_checks": ["Single points in def2-TZVPD and SMD water, with any CCSD(T) in a local approximation (DLPNO) and near its basis limit, on B3LYP-D4's structures and vibrations of the lowest forms that a learned potential proposed, at 25 °C. Any CCSD(T) has ωB97M-V's outer waters. All methods share their arrangements, which scatter by about 6 kJ/mol a solute, so small differences between members may be chance. Against 183 pKa values of complexes and oxoacids that were measured, or follow from measured constants, ωB97M-V's values with 12 outer waters were 1.6 powers of ten off on average (26% of their mean size), with a mean error of −0.3. The other methods' average misses were: PBE0-D3(BJ) 2.2, r²SCAN-D4 2.6, CCSD(T) 2.1 (on 81). Between like-charged cases that differ only in the ion or the ligand, the 1548 changes were off by 55% of their measured mean size, and 90% of the 1221 of a power of ten or more had the right sign. Within one oxidation state, the 563 changes were off by 80% of their measured mean size, and 85% of the 362 of a power of ten or more had the right sign. The check of ωB97M-V, whose marks were 2 powers of ten, 50% and 85%, was missed. "], "members": [{"member": "q = +2", "note": "[Sc(HSO₄)(H₂O)₆]²⁺ ⇌ [Sc(SO₄)(H₂O)₅]⁺ + H₂O + H⁺.", "ωB97M-V": -4.1, "PBE0-D3(BJ)": -5.6, "r²SCAN-D4": -4.9, "CCSD(T)": -4.9}, {"member": "q = +1", "note": "[Sc(SO₄)(H₂O)₅]⁺ + H₂O ⇌ [Sc(SO₄)(OH)(H₂O)₅] + H⁺.", "ωB97M-V": 6.9, "PBE0-D3(BJ)": 7.0, "r²SCAN-D4": 5.4, "CCSD(T)": 8.6}], "agreement": {"margin": 0.5, "all methods": {"on_each_member's_sign": {"agree": 2, "disagree": 0}, "on_each_pair's_order": {"agree": 1, "disagree": 0}}, "PBE0-D3(BJ) against ωB97M-V": {"on_each_member's_sign": {"agree": 2, "disagree": 0}, "on_each_pair's_order": {"agree": 1, "disagree": 0}, "mean_difference": -0.7, "mean_absolute_difference_as_percent_of_the_mean_size": 14.5, "mean_absolute_difference_in_changes_between_members_as_percent_of_their_mean_size": 14.5}, "r²SCAN-D4 against ωB97M-V": {"on_each_member's_sign": {"agree": 2, "disagree": 0}, "on_each_pair's_order": {"agree": 1, "disagree": 0}, "mean_difference": -1.15, "mean_absolute_difference_as_percent_of_the_mean_size": 20.9, "mean_absolute_difference_in_changes_between_members_as_percent_of_their_mean_size": 6.4}, "CCSD(T) against ωB97M-V": {"on_each_member's_sign": {"agree": 2, "disagree": 0}, "on_each_pair's_order": {"agree": 1, "disagree": 0}, "mean_difference": 0.45, "mean_absolute_difference_as_percent_of_the_mean_size": 22.7, "mean_absolute_difference_in_changes_between_members_as_percent_of_their_mean_size": 22.7}}}, {"quantity": "pKa, with no outer waters", "methods_and_checks": ["Single points in def2-TZVPD and SMD water, with any CCSD(T) in a local approximation (DLPNO) and near its basis limit, on B3LYP-D4's structures and vibrations of the lowest forms that a learned potential proposed, at 25 °C. Each species' form was chosen by ωB97M-V, allowing for outer waters, and so needn't be its lowest without them, or in another method. Against 184 pKa values of complexes and oxoacids that were measured, or follow from measured constants, ωB97M-V's values with no outer waters were 3.7 powers of ten off on average (61% of their mean size), with a mean error of −1.6. The other methods' average misses were: PBE0-D3(BJ) 3.7, r²SCAN-D4 3.6, LC-ωPBE-D3(BJ) 3.8, CCSD(T) 4.3 (on 98). Between like-charged cases that differ only in the ion or the ligand, the 1583 changes were off by 91% of their measured mean size, and 87% of the 1256 of a power of ten or more had the right sign. Within one oxidation state, the 564 changes were off by 118% of their measured mean size, and 85% of the 363 of a power of ten or more had the right sign. The check of ωB97M-V, whose marks were 2 powers of ten, 50% and 85%, was missed. "], "members": [{"member": "q = +2", "note": "[Sc(HSO₄)(H₂O)₆]²⁺ ⇌ [Sc(SO₄)(H₂O)₅]⁺ + H₂O + H⁺.", "ωB97M-V": -11.1, "PBE0-D3(BJ)": -8.3, "r²SCAN-D4": -9.4, "LC-ωPBE-D3(BJ)": -9.2, "CCSD(T)": -10.3}, {"member": "q = +1", "note": "[Sc(SO₄)(H₂O)₅]⁺ + H₂O ⇌ [Sc(SO₄)(OH)(H₂O)₅] + H⁺.", "ωB97M-V": 5.4, "PBE0-D3(BJ)": 7.6, "r²SCAN-D4": 6.1, "LC-ωPBE-D3(BJ)": 8.6, "CCSD(T)": 8.7}], "agreement": {"margin": 0.5, "all methods": {"on_each_member's_sign": {"agree": 2, "disagree": 0}, "on_each_pair's_order": {"agree": 1, "disagree": 0}}, "PBE0-D3(BJ) against ωB97M-V": {"on_each_member's_sign": {"agree": 2, "disagree": 0}, "on_each_pair's_order": {"agree": 1, "disagree": 0}, "mean_difference": 2.5, "mean_absolute_difference_as_percent_of_the_mean_size": 30.3, "mean_absolute_difference_in_changes_between_members_as_percent_of_their_mean_size": 3.6}, "r²SCAN-D4 against ωB97M-V": {"on_each_member's_sign": {"agree": 2, "disagree": 0}, "on_each_pair's_order": {"agree": 1, "disagree": 0}, "mean_difference": 1.2, "mean_absolute_difference_as_percent_of_the_mean_size": 14.5, "mean_absolute_difference_in_changes_between_members_as_percent_of_their_mean_size": 6.1}, "LC-ωPBE-D3(BJ) against ωB97M-V": {"on_each_member's_sign": {"agree": 2, "disagree": 0}, "on_each_pair's_order": {"agree": 1, "disagree": 0}, "mean_difference": 2.55, "mean_absolute_difference_as_percent_of_the_mean_size": 30.9, "mean_absolute_difference_in_changes_between_members_as_percent_of_their_mean_size": 7.9}, "CCSD(T) against ωB97M-V": {"on_each_member's_sign": {"agree": 2, "disagree": 0}, "on_each_pair's_order": {"agree": 1, "disagree": 0}, "mean_difference": 2.05, "mean_absolute_difference_as_percent_of_the_mean_size": 24.8, "mean_absolute_difference_in_changes_between_members_as_percent_of_their_mean_size": 15.2}}}]}